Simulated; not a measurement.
{"formula": "TlCu(SeO4)(OH)", "space_group": "P2_1/m", "property": "Bader charges", "method": {"name": "r²SCAN+U (U = 3 eV on Cu), with Bader's analysis of the density", "program": "our DFT code", "known_error": "In our tests on over 100 crystals, our DFT code's and VASP's mean charges of an element differed by 0.01 e in the median, and by about 0.3 e at most, in perchlorates, where our DFT code's match a calculation with all the electrons."}, "notes": ["Sites are numbered by element in the order of the structure's list, and are given only where an element's atoms differ by 0.05 e or more.", "A Bader charge is not an oxidation state: in a salt it's usually smaller, and in an alloy it also counts how the atoms share the space.", "Our own script averages the atoms' charges, and gives any maximum of the density on a bond between two like atoms of a non-metal or metalloid to those atoms.", "The values leave out spin–orbit coupling.", "The remaining notes are on the crystal's structure and ground state.", "In our tests on ten oxides and oxychlorides of divalent Cu, the gap in r²SCAN with a U missed measured ones by 0.4 eV on average, and was from 1.0 too narrow to 0.4 too wide.", "r²SCAN+U can choose the wrong magnetic order, or give one to a crystal that really has none.", "Where Cu is beyond divalent, the gap and the moments can be false: r²SCAN with a U gave both to LaCuO₃, whose films are paramagnetic metals (Wang et al., arXiv:2504.07369, 2025)."], "values": {"mean_charges_e": {"Tl": 0.84, "Cu": 1.3, "H": 0.62, "Se": 2.92, "O": -1.14}, "charges_of_unlike_sites_e": {"O1": -1.2, "O2": -1.11, "O3": -1.14, "O4": -1.12}, "mean_basin_volumes_Å3": {"Tl": 29.8, "Cu": 9.4, "H": 1.9, "Se": 8.2, "O": 14.8}}, "structure": {"cell": {"a": 4.572, "b": 5.954, "c": 9.089, "beta": 94.18}, "sites": [["Tl", "2e", 0.0938, 0.25, 0.3839], ["Cu", "2a", 0, 0, 0], ["H", "2e", 0.4011, 0.25, 0.1008], ["Se", "2e", 0.4825, 0.25, 0.7724], ["O", "2e", 0.1887, 0.25, 0.1006], ["O", "2e", 0.6577, 0.25, 0.6223], ["O", "2e", 0.7264, 0.25, 0.9233], ["O", "4f", 0.2869, 0.0209, 0.7878]], "relaxed_in": "r²SCAN+U (U = 3 eV on Cu)", "starting_structure": "a measured one from the Crystallography Open Database"}, "ground_state": {"method": "r²SCAN+U", "program": "our DFT code", "energy_above_hull_meV_per_atom": 0, "magnetic_order": "antiferromagnetic"}, "run_times": {"this_property": ["Our DFT code, r²SCAN+U single point with Bader charges (18 atoms, 144 k-points, spin-polarised): 49 s on 16 vCPUs (AMD EPYC)."]}}